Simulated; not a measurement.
{"formula": "La2LuSi2", "space_group": "P4/mbm", "property": "optical response and colour of a metal", "method": {"name": "r²SCAN", "program": "dft", "known_error": "In our tests on 21 metals, its reflectance near 633 nm missed the measured one by 4 percentage points in the median, but by 19 to 28 in copper, TiN and AuAl₂, and in an earlier test by 38 in VN."}, "notes": ["The spectrum is that of independent particles, without local fields or spin–orbit coupling. The free electrons' damping isn't calculated, but taken as 0.1 eV. The transitions between bands are smeared by 0.1 eV, and their lifetimes, which would smooth peaks and dips, are left out.", "A reflectance is a flat surface's at normal incidence, and the colour is that of its mirror reflection in daylight. They and ε are means over polarisations. The film is free-standing and has that mean ε, and the sunlight is AM1.5G. The sphere is far smaller than the wavelength, and a value for a range is a mean over photon energy. The dip is the lowest clear local minimum from 390 to 750 nm, and its place is only rough.", "r²SCAN misplaces the f levels of La, so the transitions from or to them are unreliable.", "The lowest plasmon is taken as the first energy at which ε₁ rises through zero with an ε₂ under 2, or under 5 if that zero is sharp. The strongest peak of energy loss can lie far higher. Over 8 eV ε₁ often grazes zero, so the plasmon can be many eV wide, and another zero could have counted. Its energy hasn't been tested against measurement."], "structure": {"cell": {"a": 7.589, "c": 4.573}, "sites": [["La", "4g", 0.1772, 0.6772, 0], ["Lu", "2b", 0, 0, 0.5], ["Si", "4h", 0.3851, 0.8851, 0.5]], "relaxed_in": "r²SCAN", "starting_structure": "a guess, made by putting other elements into a known structure and scaling its cell"}, "values": {"unscreened_plasma_energy_of_free_electrons_eV": 2.34, "polarisation_of_plasmon_and_onset": "none, as they are those of the mean ε", "lowest_plasmon_eV": 13.39, "interband_onset_eV": null, "reflectance_percent": {"450 nm": 44, "550 nm": 51, "633 nm": 47, "650 nm": 47}, "permittivity_at_633_nm": {"ε1": 5.1, "ε2": 17}, "dip_in_reflectance": {"wavelength_nm": 670, "reflectance_percent": 46}, "interband_ε2": {"0.5 eV": 27, "0.75 eV": 22, "1 eV": 17, "1.25 eV": 26, "1.5 eV": 31, "2 eV": 17, "3 eV": 13, "5 eV": 8.4}, "colour_CIELAB": {"L*": 76, "a*": -4, "b*": 5, "C*": 6}, "sunlight_absorbed_by_an_opaque_piece_percent": 49, "daylight_through_a_10_nm_film_percent": 25, "width_of_hyperbolic_range_eV": 0.0, "absorption_of_a_small_sphere_in_water_um2_per_um3": {"400 to 700 nm": 16, "700 to 1350 nm": 4.8}, "mean_interband_ε2_from_800_to_2500_nm": 24}, "ground_state": {"method": "r²SCAN", "program": "dft", "energy_above_hull_meV_per_atom": 0, "magnetic_order": "none"}, "notes_on_the_results": {"notes": ["The mean ε₁ first rises through zero at 0.46 eV, but with an ε₂ of 34 that is too damped to count as a plasmon. The lowest zero that is sharp, or has little loss, is the plasmon at 13.39 eV.", "Up to 8 eV, the mean ε₂ of the transitions between bands has local peaks of 34 at 1.4 eV and 9.7 at 5.2 eV. It is already over 1 at 0.3 eV, the lowest energy that is looked at, so no onset is given. A clear window, in which it stays under 1 just above the plasmon, is looked for only where the plasmon lies under 5 eV.", "At 633 nm, depending on the polarisation, it reflects 48% across c and 45% along c, a contrast of 4 points by the unrounded values.", "Between 0.5 and 5 eV, a small sphere of it in water absorbs with its most prominent peak at 4.24 eV, where its cross-section for each volume is 56 μm² per μm³ and ε is −1.4 + 6.5i for the polarisation that absorbs most. The sphere's plasmon needs ε₁ near −3.5 and a small ε₂.", "From 3.05 eV to 3.86 eV, ε₁ is negative for one polarisation and positive for another, and that is the widest of several such stretches. But to count as hyperbolic it has to be larger in size than ε₂ in both, and no such range is 0.05 eV wide. Within that stretch it comes nearest at 3.75 eV, where ε is −1.5 + 11i across c and 1.3 + 10i along c."]}, "run_times": {"this_property": ["r²SCAN single point with independent-particle optics (10 atoms, 216 k-points, 187 bands, k·p interpolation between the k-points): 95 s on 4 vCPUs (Intel Xeon)."]}}